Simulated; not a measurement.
{"formula": "Mg2Pd5InSi2", "space_group": "P4/mbm", "property": "Bader charges", "method": {"name": "r²SCAN, with Bader's analysis of the density", "program": "our DFT code", "known_error": "In our tests on over 100 crystals, our DFT code's and VASP's mean charges of an element differed by 0.01 e in the median, and by about 0.3 e at most, in perchlorates, where our DFT code's match a calculation with all the electrons."}, "notes": ["Sites are numbered by element in the order of the structure's list, and are given only where an element's atoms differ by 0.05 e or more.", "A Bader charge is not an oxidation state: in a salt it's usually smaller, and in an alloy it also counts how the atoms share the space.", "Our own script averages the atoms' charges, and gives any maximum of the density on a bond between two like atoms of a non-metal or metalloid to those atoms.", "Electrons between the atoms, as in an electride, count as an atom's unless the density has a maximum there."], "values": {"mean_charges_e": {"Mg": 1.63, "Pd": -0.94, "In": 0.52, "Si": 0.45}, "charges_of_unlike_sites_e": {"Pd1": -1.04, "Pd2": -0.91}, "mean_basin_volumes_Å3": {"Mg": 6.2, "Pd": 21.3, "In": 17.4, "Si": 13.1}}, "structure": {"cell": {"a": 9.677, "c": 3.471}, "sites": [["Mg", "4g", 0.172, 0.672, 0], ["Pd", "2c", 0, 0.5, 0.5], ["Pd", "8j", 0.0726, 0.2118, 0.5], ["In", "2a", 0, 0, 0], ["Si", "4g", 0.3735, 0.8735, 0]], "relaxed_in": "r²SCAN", "starting_structure": "a calculated one from the Alexandria database"}, "ground_state": {"method": "r²SCAN", "program": "our DFT code", "energy_above_hull_meV_per_atom": 60, "magnetic_order": "none"}, "run_times": {"this_property": ["Our DFT code, r²SCAN single point with Bader charges (20 atoms, 288 k-points): 29 s on 16 vCPUs (Intel Xeon)."]}}